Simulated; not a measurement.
{"formula": "Hf2Ni3Al5", "space_group": "Cmc2_1", "property": "electric field gradients and quadrupole couplings", "method": {"name": "r²SCAN", "program": "our DFT code", "known_error": "In our tests on 74 crystals, 83 quadrupole couplings of various elements lay typically 10% from the measured ones, and within 25% four times in five, though small ones can be far off."}, "notes": ["The gradients are for atoms at rest. Vzz is the tensor's principal value of largest size. A coupling is the size of eQVzz/h, for the isotope's tabulated quadrupole moment Q (Stone, IAEA, INDC(NDS)-0833, 2021). A site's number counts its element's sites in the structure's order.", "Spin–orbit coupling is left out, which can move the gradients at and beside Hf. In our tests it moved some heavy elements' by next to nothing, and Bi's in Bi₂Se₃ by over half."], "caution": "Some of these results are doubtful; see the notes after them.", "structure": {"cell": {"a": 3.982, "b": 23.62, "c": 6.316}, "sites": [["Hf", "4a", 0, 0.0217, 0], ["Hf", "4a", 0, 0.3271, 0.043], ["Ni", "4a", 0, 0.1084, 0.7481], ["Ni", "4a", 0, 0.2737, 0.5552], ["Ni", "4a", 0, 0.4532, 0.7774], ["Al", "4a", 0, 0.0975, 0.3638], ["Al", "4a", 0, 0.2076, 0.8459], ["Al", "4a", 0, 0.2127, 0.2562], ["Al", "4a", 0, 0.3753, 0.5157], ["Al", "4a", 0, 0.4466, 0.1673]], "relaxed_in": "r²SCAN", "starting_structure": "a calculated one from the Alexandria database"}, "values": {"sites": {"Hf1": {"Vzz_1e21_V_per_m2": -15.7, "asymmetry": 0.54, "isotope": "177Hf", "quadrupole_coupling_size_MHz": 1282, "highest_NQR_line_MHz": 266}, "Hf2": {"Vzz_1e21_V_per_m2": 14.9, "asymmetry": 0.24, "isotope": "177Hf", "quadrupole_coupling_size_MHz": 1210, "highest_NQR_line_MHz": 258}, "Ni1": {"Vzz_1e21_V_per_m2": 2.25, "asymmetry": 0.68, "isotope": "61Ni", "quadrupole_coupling_size_MHz": 8.82, "highest_NQR_line_MHz": 4.73}, "Ni2": {"Vzz_1e21_V_per_m2": 1.97, "asymmetry": 0.25, "isotope": "61Ni", "quadrupole_coupling_size_MHz": 7.73, "highest_NQR_line_MHz": 3.9}, "Ni3": {"Vzz_1e21_V_per_m2": 2.07, "asymmetry": 0.55, "isotope": "61Ni", "quadrupole_coupling_size_MHz": 8.12, "highest_NQR_line_MHz": 4.26}, "Al1": {"Vzz_1e21_V_per_m2": 3.22, "asymmetry": 0.39, "Vzz_axis": "at 86° to its shortest bond (to Ni)", "isotope": "27Al", "quadrupole_coupling_size_MHz": 11.4, "highest_NQR_line_MHz": 3.32}, "Al2": {"Vzz_1e21_V_per_m2": 1.02, "asymmetry": 0.84, "Vzz_axis": "at 18° to its shortest bond (to Ni)", "isotope": "27Al", "quadrupole_coupling_size_MHz": 3.61, "highest_NQR_line_MHz": 0.98}, "Al3": {"Vzz_1e21_V_per_m2": 1.77, "asymmetry": 0.05, "Vzz_axis": "at 41° to its shortest bond (to Ni)", "isotope": "27Al", "quadrupole_coupling_size_MHz": 6.29, "highest_NQR_line_MHz": 1.89}, "Al4": {"Vzz_1e21_V_per_m2": -2.51, "asymmetry": 0.21, "Vzz_axis": "at 22° to its shortest bond (to Ni)", "isotope": "27Al", "quadrupole_coupling_size_MHz": 8.88, "highest_NQR_line_MHz": 2.64}, "Al5": {"Vzz_1e21_V_per_m2": 1.45, "asymmetry": 0.11, "Vzz_axis": "towards a neighbouring Ni", "isotope": "27Al", "quadrupole_coupling_size_MHz": 5.15, "highest_NQR_line_MHz": 1.54}}}, "ground_state": {"method": "r²SCAN", "program": "our DFT code", "energy_above_hull_meV_per_atom": 53, "magnetic_order": "none"}, "notes_on_the_results": {"notes": ["By Löwdin's projections, Al1's p orbital along the axis of Vzz holds 0.67 electrons, and the two across it 0.87 each on average; Al3's p orbital along the axis of Vzz holds 0.73 electrons, and the two across it 0.82 each on average; Al4's p orbital along the axis of Vzz holds 0.87 electrons, and the two across it 0.72 each on average. These counts move charge from anions to cations, so they compare only between sites with like neighbours, and to about 0.03 electron. In our tests such counts followed large changes of a gradient, but not always those of about 10%.", "The gradient at Ni1, Ni2 and Ni3 is less sure than the known error says. In our repeats of gradients over 0.3 × 10²¹ V/m² that passed our other checks, our DFT code's and VASP's sizes differed by over a quarter at 17 of 48 sites of Ni and 12 of 44 of Ir, against 4% of all others.", "At Hf1, Hf2, Ni1, Ni2 and Ni3, a coarser mesh of k-points may change the gradient by up to a quarter, or by 0.04 × 10²¹ V/m² where it is small.", "Where the asymmetry is near 1, Vzz's sign and axis say little."]}, "run_times": {"this_property": ["Our DFT code, r²SCAN single point with electric field gradients, 2 runs (20 atoms): 43 s (360 k-points) and 1.7 min (800 k-points) on 16 vCPUs (AMD EPYC).", "Our DFT code, r²SCAN single point (20 atoms, 360 k-points): 59 s on 16 vCPUs (AMD EPYC).", "Together these used 54 vCPU-minutes."]}}